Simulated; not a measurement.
{"material": "amorphous SiO₂/largely crystalline HfO₂ with an oxide layer of 75% Sr and 25% Ga", "family": "dipole layers between amorphous silica and largely crystalline hafnia", "design": {"dopant": "Sr", "codopant": "Ga", "share": 25}, "added_cations_1e14_per_cm2": {"Ga": 1.81, "Sr": 5.44}, "method": "Learned potentials made this structure. NEP89 quenched the two films, and PET-MAD relaxed them, and then, with every mass set to 25 u, melted the middle of the stack at 5000 K, held it at 3200 K for 4.5 ps, cooled it to 1400 K in 9 ps and then to 100 K, and relaxed it. r²SCAN at 500 eV (PAW, Γ point, dipole correction) then relaxed it for up to 12 steps, towards 0.12 eV/Å. Atoms tagged 0 stayed where the potentials put them, and those tagged 2 moved as one body. The undoped stacks' and crystalline oxides' values were calculated beforehand in the DFT code, with the same PAW files. A threshold shift is the vacuum step of a blank, which is the same stack with a layer of HfO₂, less this stack's.", "check_against_measurements": "This method missed its check: for six elements, differences between mean shifts were 0.32 V off, where 0.25 was allowed and predicting no change gives 0.44. That supports a large change's direction, and not its size. The other quantities are unchecked. No measured shift was compared for Ga. Measured with Sr alone, in other stacks: the most negative of five caps of unknown dose (Kirsch et al., Applied Physics Letters, 2008), whose shifts were 0.25 to 0.6 V in size (Sivasubramani et al., VLSI Symposium 2007).", "limits": "There is no silicon channel, gate metal or fixed charge, and the layer was put at the interface by hand. The potentials have no explicit long-range electrostatics. PET-MAD's energies favour large dipoles more than r²SCAN's do, so it probably exaggerates differences between layers. The slab's free faces can set its gap. The melt's height is fixed by an assumed volume for each oxide, which the added thickness mostly repeats.", "note": "This is one small glass. Its step scatters from glass to glass by 0.6 to 1.2 V, depending on the layer, so only the mean of many is a prediction. A state's shares are as the DFT code divides it among the atoms, and another division would give other shares.", "zero_of_the_shifts": "The blank only adds HfO₂ to HfO₂, which should shift nothing, yet its vacuum step lies 0.26 ± 0.05 V from that of the stack with no layer, for an unknown cause. So the zero of these shifts is unsure by about that much, and those from the blank were mostly more negative than the measured ones.", "threshold_shift_of_all_cells_V": {"mean": -0.777, "standard_error": 0.074, "cells": 128, "mean_from_the_stack_with_no_layer": -0.512}, "r2SCAN": {"vacuum_step_hafnia_less_silica_eV": -1.251, "slab_gap_eV": 4.205, "highest_filled_state_shares": {"Si": 0.04, "O": 0.95, "Hf": 0.0, "Sr": 0.01, "Ga": 0.0}, "lowest_empty_state_shares": {"Si": 0.03, "O": 0.52, "Hf": 0.26, "Sr": 0.07, "Ga": 0.11}, "threshold_shift_V": -0.443, "largest_force_left_eV_per_angstrom": 0.94, "dopants": {"Ga": {"effective_coordination_number": 3.85, "oxygen_bond_angstrom": 1.856, "share_of_its_oxygens_on_Si": 0.38, "share_of_its_oxygens_on_Hf": 0.75}, "Sr": {"effective_coordination_number": 5.52, "oxygen_bond_angstrom": 2.549, "share_of_its_oxygens_on_Si": 0.85, "share_of_its_oxygens_on_Hf": 0.27}}, "Si_O_Si_bridges": 40, "oxygens_on_one_Si": 16, "O_O_bonds": 0}, "structure_from_the_learned_potentials": {"cell_angstrom": [10.5, 10.5, 29.0], "elements": "Si O O O O O Si O O O O O Si Si O Si O O O Si O O O Si O Si Si Si O O Si Si O Si Si Si O O O Si Si O Si O O Si O O O O O Si O Si O O O O Si O Si O Si O O O O O O O O O O O O O O O Hf Hf O O O O O Hf Hf Hf Hf O O O O O O O Hf O Hf Hf O Hf O Hf Hf O O O O O Hf O O O O O O Hf O O O Hf O O Hf Hf O Hf O O Hf O Hf Hf O Hf O O O O O O Hf Hf Sr Sr O O Sr O O O Ga O O Ga Sr O Sr Sr O", "tags": "11011111001111111000010010000111011000100000100000101010101000101110011111122212122121211121221121222221222111211212211212111112221221221112221111111111111111111", "positions_angstrom": [[9.48, 0.503, 11.486], [1.162, 5.218, 12.896], [5.498, 1.942, 7.798], [7.912, 7.592, 11.27], [8.802, 9.721, 10.774], [3.441, 7.782, 10.255], [2.505, 6.83, 9.45], [2.714, 1.337, 16.229], [8.62, 5.064, 6.698], [3.021, 6.167, 8.005], [2.877, 0.841, 12.042], [8.588, 1.44, 12.382], [7.275, 9.043, 10.809], [5.354, 3.445, 13.744], [3.696, 5.577, 12.119], [5.163, 6.09, 12.532], [5.603, 5.032, 13.677], [2.45, 4.68, 5.796], [6.457, 4.384, 8.027], [3.416, 8.642, 6.259], [3.221, 0.674, 7.438], [8.112, 5.849, 9.306], [1.993, 8.897, 7.055], [6.089, 3.212, 6.976], [9.084, 7.172, 18.145], [8.752, 9.887, 7.32], [2.376, 6.126, 6.49], [6.188, 8.374, 7.81], [5.011, 3.895, 5.972], [3.979, 1.833, 9.931], [2.283, 4.961, 11.777], [3.478, 2.15, 11.483], [9.232, 0.253, 6.021], [7.677, 6.018, 10.883], [3.176, 10.42, 15.458], [0.744, 7.982, 7.582], [3.233, 3.182, 7.791], [9.786, 8.64, 7.493], [1.03, 7.622, 9.131], [7.53, 5.58, 7.814], [8.826, 3.444, 6.6], [0.48, 1.343, 7.638], [0.002, 1.269, 6.079], [3.533, 9.895, 5.229], [1.77, 5.676, 10.392], [3.462, 3.5, 6.192], [7.404, 2.807, 6.128], [4.726, 8.61, 7.193], [8.807, 0.345, 8.64], [3.287, 2.171, 5.285], [4.323, 3.253, 15.043], [3.953, 1.818, 8.34], [0.732, 2.11, 13.837], [2.821, 0.724, 5.832], [2.377, 3.377, 11.429], [9.991, 2.781, 5.672], [4.742, 2.745, 12.421], [9.069, 2.975, 8.142], [4.575, 4.071, 16.456], [6.768, 6.92, 7.392], [9.789, 1.638, 8.699], [0.836, 6.633, 6.652], [0.677, 0.512, 13.899], [7.237, 9.408, 7.146], [6.401, 9.802, 11.874], [10.168, 1.567, 10.3], [0.13, 10.315, 12.473], [3.229, 7.18, 5.578], [1.272, 0.677, 5.318], [8.836, 5.325, 11.716], [6.12, 5.774, 11.231], [6.438, 8.701, 9.413], [1.057, 5.222, 19.845], [9.088, 5.16, 19.796], [9.12, 1.748, 20.1], [10.18, 5.281, 23.722], [2.123, 5.286, 23.761], [7.691, 3.538, 21.953], [2.682, 1.728, 18.334], [0.975, 0.031, 23.342], [5.111, 7.483, 13.28], [10.218, 3.53, 21.764], [2.124, 8.78, 23.761], [6.317, 5.392, 19.709], [4.925, 5.292, 23.703], [10.498, 0.037, 19.708], [3.556, 8.785, 22.227], [0.042, 3.391, 19.51], [2.547, 5.446, 18.443], [6.634, 10.384, 18.123], [4.926, 1.792, 23.704], [1.074, 8.811, 19.825], [10.217, 7.032, 21.765], [4.966, 7.037, 21.744], [1.688, 3.582, 18.013], [6.044, 4.725, 16.461], [8.808, 5.288, 22.249], [3.806, 8.761, 20.112], [8.808, 1.788, 22.249], [0.976, 7.033, 23.343], [7.693, 7.04, 21.953], [6.216, 0.04, 23.336], [4.925, 8.79, 23.701], [2.571, 8.8, 18.359], [0.977, 3.532, 23.344], [2.437, 0.032, 21.943], [4.965, 3.536, 21.748], [3.885, 1.906, 20.051], [1.362, 7.03, 18.078], [3.824, 5.238, 20.005], [6.218, 3.539, 23.336], [9.897, 2.317, 17.752], [6.37, 8.727, 20.018], [7.365, 5.29, 23.766], [1.217, 1.758, 19.878], [2.44, 3.536, 21.946], [10.18, 8.789, 23.721], [7.792, 8.757, 18.572], [3.875, 7.151, 18.14], [2.127, 1.782, 23.761], [9.177, 10.304, 18.048], [6.218, 7.04, 23.333], [7.222, 3.497, 18.481], [6.556, 7.248, 17.868], [5.208, 7.068, 19.64], [7.789, 5.486, 18.125], [3.819, 0.016, 18.309], [3.557, 1.785, 22.229], [7.368, 1.792, 23.771], [7.689, 0.042, 21.954], [5.475, 3.483, 19.68], [7.365, 8.791, 23.767], [3.556, 5.287, 22.229], [5.242, 10.498, 19.686], [2.437, 7.035, 21.942], [8.807, 8.791, 22.247], [9.069, 8.82, 20.157], [6.393, 1.678, 19.897], [4.655, 10.255, 14.829], [4.964, 0.038, 21.748], [10.185, 1.782, 23.717], [10.216, 0.029, 21.762], [10.456, 6.986, 19.611], [7.845, 1.59, 18.339], [7.039, 0.497, 14.096], [4.02, 9.325, 12.112], [3.365, 5.158, 16.47], [2.934, 9.039, 16.358], [4.81, 7.495, 15.768], [6.807, 2.909, 14.18], [1.231, 0.109, 17.967], [8.668, 4.756, 16.464], [10.319, 0.73, 16.812], [10.089, 0.15, 15.124], [7.634, 1.768, 16.351], [7.498, 3.518, 15.841], [10.414, 7.248, 11.506], [2.04, 10.208, 14.265], [10.068, 3.388, 12.124], [1.627, 3.664, 15.297], [4.393, 3.195, 17.851]]}, "structure_after_r2SCAN": {"cell_angstrom": [10.5, 10.5, 29.0], "elements": "Si O O O O O Si O O O O O Si Si O Si O O O Si O O O Si O Si Si Si O O Si Si O Si Si Si O O O Si Si O Si O O Si O O O O O Si O Si O O O O Si O Si O Si O O O O O O O O O O O O O O O Hf Hf O O O O O Hf Hf Hf Hf O O O O O O O Hf O Hf Hf O Hf O Hf Hf O O O O O Hf O O O O O O Hf O O O Hf O O Hf Hf O Hf O O Hf O Hf Hf O Hf O O O O O O Hf Hf Sr Sr O O Sr O O O Ga O O Ga Sr O Sr Sr O", "tags": "11011111001111111000010010000111011000100000100000101010101000101110011111122212122121211121221121222221222111211212211212111112221221221112221111111111111111111", "positions_angstrom": [[9.583, 0.238, 11.318], [1.216, 4.592, 12.86], [5.498, 1.942, 7.798], [7.796, 7.462, 11.308], [8.837, 9.476, 10.592], [3.46, 7.704, 10.228], [2.49, 6.769, 9.456], [2.882, 0.736, 15.825], [8.62, 5.064, 6.698], [3.021, 6.167, 8.005], [3.496, 1.072, 12.467], [8.682, 0.96, 12.371], [7.273, 8.917, 10.752], [5.909, 3.381, 13.428], [3.63, 5.557, 12.241], [5.187, 5.962, 12.377], [5.717, 4.963, 13.599], [2.45, 4.68, 5.796], [6.457, 4.384, 8.027], [3.416, 8.642, 6.259], [3.221, 0.674, 7.438], [8.156, 5.848, 9.282], [1.993, 8.897, 7.055], [6.089, 3.212, 6.976], [9.386, 6.54, 17.798], [8.752, 9.887, 7.32], [2.376, 6.126, 6.49], [6.188, 8.374, 7.81], [5.011, 3.895, 5.972], [4.093, 1.509, 9.898], [2.33, 4.751, 11.709], [3.954, 2.147, 11.434], [9.232, 0.253, 6.021], [7.662, 5.899, 10.843], [3.298, 9.798, 15.093], [0.744, 7.982, 7.582], [3.233, 3.182, 7.791], [9.786, 8.64, 7.493], [1.031, 7.579, 9.127], [7.53, 5.58, 7.814], [8.826, 3.444, 6.6], [0.48, 1.343, 7.638], [0.002, 1.269, 6.079], [3.533, 9.895, 5.229], [1.764, 5.634, 10.434], [3.462, 3.5, 6.192], [7.404, 2.807, 6.128], [4.726, 8.61, 7.193], [8.807, 0.345, 8.64], [3.287, 2.171, 5.285], [5.043, 2.678, 14.664], [3.953, 1.818, 8.34], [0.697, 1.546, 13.606], [2.821, 0.724, 5.832], [2.859, 3.315, 11.142], [9.991, 2.781, 5.672], [5.365, 2.847, 12.008], [9.069, 2.975, 8.142], [5.042, 3.443, 16.15], [6.768, 6.92, 7.392], [9.789, 1.638, 8.699], [0.836, 6.633, 6.652], [0.785, -0.042, 13.602], [7.237, 9.408, 7.146], [6.411, 9.778, 11.734], [10.181, 1.48, 10.294], [0.314, 9.901, 12.092], [3.229, 7.18, 5.578], [1.272, 0.677, 5.318], [8.825, 5.22, 11.679], [6.094, 5.532, 11.074], [6.397, 8.608, 9.4], [1.374, 4.543, 19.431], [9.404, 4.539, 19.481], [9.425, 1.07, 19.701], [10.506, 4.603, 23.316], [2.448, 4.608, 23.355], [8.017, 2.86, 21.547], [2.975, 1.083, 17.958], [1.3, -0.647, 22.936], [5.308, 7.391, 13.006], [10.543, 2.852, 21.358], [2.45, 8.102, 23.355], [6.62, 4.755, 19.352], [5.25, 4.614, 23.297], [10.784, -0.624, 19.322], [3.881, 8.107, 21.82], [0.348, 2.731, 19.1], [2.85, 4.774, 18.019], [6.914, 9.726, 17.682], [5.252, 1.114, 23.298], [1.377, 8.147, 19.431], [10.542, 6.354, 21.359], [5.291, 6.359, 21.338], [2.008, 2.908, 17.599], [6.467, 4.177, 16.256], [9.134, 4.61, 21.843], [4.111, 8.104, 19.698], [9.133, 1.11, 21.843], [1.301, 6.355, 22.937], [8.019, 6.362, 21.547], [6.542, -0.638, 22.93], [5.25, 8.112, 23.294], [2.832, 8.138, 17.961], [1.302, 2.854, 22.938], [2.762, -0.646, 21.537], [5.29, 2.858, 21.342], [4.203, 1.217, 19.649], [1.657, 6.357, 17.68], [4.134, 4.563, 19.573], [6.543, 2.861, 22.93], [10.157, 1.66, 17.349], [6.672, 8.09, 19.633], [7.69, 4.612, 23.36], [1.516, 1.115, 19.483], [2.765, 2.858, 21.54], [10.506, 8.111, 23.315], [8.087, 8.122, 18.198], [4.16, 6.512, 17.718], [2.452, 1.104, 23.355], [9.464, 9.665, 17.657], [6.543, 6.362, 22.927], [7.621, 2.863, 18.191], [6.852, 6.622, 17.507], [5.502, 6.427, 19.226], [8.104, 4.882, 17.818], [4.106, -0.652, 17.862], [3.882, 1.107, 21.823], [7.693, 1.114, 23.365], [8.015, -0.636, 21.548], [5.826, 2.827, 19.306], [7.69, 8.113, 23.361], [3.881, 4.609, 21.823], [5.523, 9.843, 19.259], [2.762, 6.357, 21.536], [9.133, 8.113, 21.841], [9.379, 8.184, 19.766], [6.708, 0.999, 19.486], [4.799, 9.655, 14.565], [5.29, -0.64, 21.342], [10.51, 1.104, 23.311], [10.541, -0.649, 21.356], [10.777, 6.316, 19.224], [8.131, 0.937, 17.933], [6.866, 0.249, 13.886], [4.041, 9.247, 11.982], [3.775, 4.447, 16.099], [3.018, 8.405, 15.94], [5.114, 7.03, 15.423], [7.445, 3.009, 13.742], [1.526, -0.533, 17.604], [9.109, 4.22, 16.196], [10.65, 0.096, 16.447], [10.317, -0.585, 14.822], [7.758, 1.287, 15.964], [7.922, 3.045, 15.582], [10.357, 7.195, 11.411], [2.208, 9.66, 13.82], [9.622, 3.181, 12.536], [2.353, 2.921, 14.58], [4.795, 2.476, 17.456]]}, "run_times": ["melt and quench of 2 cells with the learned potential PET-MAD, 64 runs (161 atoms): 2,079 to 7,228 s each on 4 vCPUs (AMD EPYC, Intel Xeon).", "r²SCAN relaxation, 128 runs (161 atoms): 100 to 903 s each on 16 vCPUs (AMD EPYC, Intel Xeon).", "HSE06 single point, 4 runs (161 atoms): 386 to 603 s each on 16 vCPUs (AMD EPYC)."]}